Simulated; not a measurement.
{"series": "Ru(cymene)(tmm)* + O* → Ru(CH2C(CH)CH2)(cymene)* + OH* (tmm is trimethylenemethane, C4H6) (cymene is p-cymene, C10H14) on Ru(0001)", "what_changes": "the layer that covers the face", "about": "These values are gathered from the members' own records, and the series may have further members that aren't given here. A pair of members is compared in the methods that have both. The methods disagree on it if two put it in opposite orders, each by more than any stated margin, and it's otherwise too close to tell if one is within that margin. Signs are counted likewise. A percentage is null where the mean size is within the margin. Agreement between methods doesn't show that they're right.", "quantities": [{"quantity": "the top above the reactants, in eV", "methods_and_checks": ["Plane-wave PAW DFT. rev-vdW-DF2 made the structures and vibrations, from starts that learned potentials proposed, and r²SCAN+rVV10, optB88-vdW and RPBE are single points on those structures. optB88-vdW is close kin to rev-vdW-DF2, so their agreement shows little. RPBE has no dispersion, so it binds large fragments too weakly, to the slab and to each other. A star marks what is adsorbed. Energies are electronic, with no zero-point energy unless they say so. PET-MAD ran with D3 dispersion. A covered cell keeps its whole layer, and no barrier to getting through that is counted. Against 15 barriers of small molecules on Ru, Rh, Ir and NiAl, derived from measurements (three are those of functionals that match molecular beams, one of them RPBE), the mean absolute error was 0.41 eV (46% of the mean size) in rev-vdW-DF2, 0.50 (55%) in r²SCAN+rVV10, 0.35 (39%) in optB88-vdW and 0.16 (18%) in RPBE. On average rev-vdW-DF2 put the 7 from the gas 0.56 eV (77%) too low, the 5 splittings on the surface 0.29 eV (31%) too low and the 3 recombinations 0.28 eV (22%) too high. In rev-vdW-DF2, 29 differences between them of over 0.2 eV (0.87 on average) were 58% off, and 86% had the right sign. So rev-vdW-DF2 missed our pass mark (0.2 eV and 25%, with differences under 50% off and 85% right in sign). RPBE met it. Trends between faces are barely tested. No measured case had a halogen, a precursor or a large ligand, or was on Mo or a silicide. That check is of clean faces. Among spectators only two values were checked, water's binding among O on Ru and CO's barrier to burning among O on Rh (with 0.44 of a layer, against the measured 0.5), and the mean absolute error was 0.18 eV (20% of the mean size) in rev-vdW-DF2, 0.33 (37%) in r²SCAN+rVV10, 0.18 (21%) in optB88-vdW and 0.27 (30%) in RPBE. These are too few for a pass."], "members": [{"member": "none", "rev-vdW-DF2": 1.25, "r²SCAN+rVV10": 1.41, "optB88-vdW": 1.22, "RPBE": 0.49}, {"member": "O*, 8 in the cell, or 5.0 a nm²", "rev-vdW-DF2": 0.9, "r²SCAN+rVV10": 0.94, "optB88-vdW": 0.96, "RPBE": 0.2}, {"member": "O*, 12 in the cell, or 7.5 a nm²", "rev-vdW-DF2": 0.86, "r²SCAN+rVV10": 0.89, "optB88-vdW": 0.89, "RPBE": 1.1}], "agreement": {"margin": 0.05, "all methods but RPBE": {"on_each_member's_sign": {"agree": 3, "disagree": 0}, "on_each_pair's_order": {"agree": 2, "disagree": 0, "too_close_to_tell": 1}}, "all methods": {"on_each_member's_sign": {"agree": 3, "disagree": 0}, "on_each_pair's_order": {"agree": 1, "disagree": 2}}, "r²SCAN+rVV10 against rev-vdW-DF2": {"on_each_member's_sign": {"agree": 3, "disagree": 0}, "on_each_pair's_order": {"agree": 2, "disagree": 0, "too_close_to_tell": 1}, "mean_difference": 0.0767, "mean_absolute_difference_as_percent_of_the_mean_size": 7.6, "mean_absolute_difference_in_changes_between_members_as_percent_of_their_mean_size": 33.3}, "optB88-vdW against rev-vdW-DF2": {"on_each_member's_sign": {"agree": 3, "disagree": 0}, "on_each_pair's_order": {"agree": 2, "disagree": 0, "too_close_to_tell": 1}, "mean_difference": 0.02, "mean_absolute_difference_as_percent_of_the_mean_size": 4.0, "mean_absolute_difference_in_changes_between_members_as_percent_of_their_mean_size": 23.1}, "RPBE against rev-vdW-DF2": {"on_each_member's_sign": {"agree": 3, "disagree": 0}, "on_each_pair's_order": {"agree": 1, "disagree": 1, "too_close_to_tell": 1}, "mean_difference": -0.407, "mean_absolute_difference_as_percent_of_the_mean_size": 56.5, "mean_absolute_difference_in_changes_between_members_as_percent_of_their_mean_size": 256.4}}}]}